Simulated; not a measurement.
{"material": "amorphous Hf₀.₇Sn₀.₃O₂ on 4H-SiC", "family": "amorphous insulators on GaN and silicon carbide", "design": {"channel": "4H-SiC", "host": "Hf", "guest": "Sn", "share": 0.3, "nitrogen": 0}, "what": "one cell of amorphous Hf₀.₇Sn₀.₃O₂", "formula": "Hf24Sn10O68", "method": "Quenched from the melt with the learned potential PET-MAD, which also gave the vibrations, and relaxed with its cell in r²SCAN (our DFT code). The gap with vibrations is from one snapshot, so its difference from the gap at rest is noisy. A gap is at Γ. It passes over one filled level for every 20 anions, and up to as many empty ones that are spread over fewer than ten atoms. The optical permittivity is from r²SCAN in VASP.", "check_against_measurements": {"summary": "Barriers for holes were compared with 18 photoemission values from three groups, mostly of simple oxides on GaN. A change of insulator within one group's values was 0.63 eV off, against 1.03 eV for predicting no change, but among the metal oxides alone it was hardly better than predicting no change. Barriers for electrons failed the same check (1.6 eV off, no better than no change), and oxynitrides, the interface's own dipole and the other properties are unchecked.", "properties": {"barrier for holes": {"bar": "missed, with an error in a change of 0.63 eV, where 0.5 was allowed and predicting no change gives 1.03", "least_change_taken_as_resolved": "0.65 eV"}}, "failed": {"barrier for electrons": "an error in a change of 1.63 eV, against a bar of 0.50 and 1.60 for predicting no change"}}, "known_limit": "Against 12 measured cases on GaN and SiC, ten of this method's conduction edges were within about 0.8 eV, as often high as low. MgO's was about 3 eV too low, and that of an oxide of Al and Ti 1.5 eV too high. So a change in the barrier for electrons between insulators was no better than predicting none.", "caveats": ["By our own rule, a cell is partly crystallised if its cations' strongest Bragg peak is over half a perfect crystal's. Glassy ones have 0.15 to 0.4 of it, and some lie between.", "The hybrid's gaps of these glasses can miss those of real films by about 2 eV either way. Silica's is 9.9 eV against a measured 8.9 (Afanas'ev and Stesmans, 2000), and MgO's barriers on GaN are 2.3 eV for holes and 0.1 for electrons, against a measured 1.2 and 2.8 (Supardan and colleagues, 2019)."], "quench_ps": 13.8, "partly_crystallised": false, "density_g_cm3": 8.089, "optical_permittivity_zz": 3.993, "gap_ev": {"r2scan": 3.466, "hse06": 4.52, "dielectric_dependent_pbe0": 5.276, "dielectric_dependent_pbe0_with_vibrations": 5.095}, "cations": {"Hf": {"anions_around": 6.5, "median_bond_angstrom": 2.111}, "Sn": {"anions_around": 5.6, "median_bond_angstrom": 2.045}}, "largest_force_left_ev_angstrom": 0.041, "structure_from_learned_potential": {"lattice_angstrom": [[11.026, 0.0, 0.0], [0.0, 11.026, 0.0], [0.0, 0.0, 11.026]], "sites_fractional": [["Hf", 0.4152, 0.4834, 0.1471], ["O", 0.4194, 0.502, 0.9628], ["Hf", 0.3238, 0.9453, 0.8151], ["O", 0.4839, 0.6646, 0.4649], ["Sn", 0.2776, 0.4411, 0.7051], ["O", 0.9743, 0.4916, 0.9495], ["O", 0.1451, 0.818, 0.3099], ["Hf", 0.5627, 0.5304, 0.3888], ["O", 0.2565, 0.0673, 0.2126], ["O", 0.3476, 0.1004, 0.4563], ["O", 0.3531, 0.8711, 0.5141], ["Hf", 0.7765, 0.8931, 0.6599], ["O", 0.5429, 0.3942, 0.5108], ["O", 0.2149, 0.8262, 0.7345], ["O", 0.5094, 0.0505, 0.0815], ["Hf", 0.1949, 0.0494, 0.0403], ["Sn", 0.9427, 0.3577, 0.6876], ["Hf", 0.843, 0.6082, 0.8389], ["Hf", 0.4809, 0.6492, 0.8778], ["Hf", 0.1521, 0.5142, 0.9942], ["O", 0.0785, 0.9155, 0.1042], ["O", 0.4101, 0.4384, 0.326], ["O", 0.3229, 0.1197, 0.926], ["O", 0.2694, 0.356, 0.1024], ["O", 0.0872, 0.693, 0.0296], ["O", 0.6862, 0.2942, 0.658], ["O", 0.4698, 0.0217, 0.718], ["O", 0.5748, 0.2428, 0.3144], ["O", 0.9153, 0.9708, 0.312], ["Hf", 0.627, 0.4717, 0.679], ["O", 0.5683, 0.5717, 0.2047], ["Sn", 0.38, 0.7097, 0.6007], ["Sn", 0.4898, 0.9943, 0.5258], ["Hf", 0.0729, 0.9596, 0.6894], ["O", 0.8835, 0.2932, 0.5234], ["O", 0.8347, 0.5852, 0.2105], ["O", 0.9952, 0.734, 0.8214], ["Hf", 0.9087, 0.0973, 0.1723], ["Hf", 0.1977, 0.1856, 0.5627], ["O", 0.8082, 0.2622, 0.1152], ["Hf", 0.705, 0.6722, 0.103], ["O", 0.3039, 0.8813, 0.0026], ["O", 0.7168, 0.0533, 0.7298], ["Hf", 0.4208, 0.2764, 0.4233], ["O", 0.9888, 0.2065, 0.3063], ["O", 0.907, 0.943, 0.5451], ["O", 0.6362, 0.6009, 0.8186], ["O", 0.7619, 0.1058, 0.437], ["Sn", 0.576, 0.1714, 0.7431], ["Hf", 0.2101, 0.7769, 0.1345], ["O", 0.2273, 0.2788, 0.3817], ["O", 0.6676, 0.8214, 0.2099], ["O", 0.2081, 0.5844, 0.8268], ["O", 0.8835, 0.0142, 0.0113], ["O", 0.4812, 0.3153, 0.797], ["Sn", 0.1409, 0.2839, 0.2242], ["O", 0.6996, 0.5634, 0.5363], ["O", 0.7911, 0.4515, 0.7576], ["O", 0.2349, 0.0579, 0.6871], ["Hf", 0.8761, 0.4362, 0.0988], ["Hf", 0.9787, 0.8519, 0.9582], ["O", 0.4355, 0.7868, 0.7621], ["O", 0.81, 0.7687, 0.3952], ["O", 0.7313, 0.0597, 0.2045], ["O", 0.0518, 0.4308, 0.1604], ["O", 0.7499, 0.5242, 0.0021], ["O", 0.9983, 0.63, 0.4318], ["O", 0.2324, 0.366, 0.8695], ["Hf", 0.9429, 0.115, 0.4614], ["O", 0.737, 0.428, 0.3577], ["Hf", 0.8257, 0.1128, 0.8696], ["Hf", 0.2662, 0.9577, 0.3566], ["O", 0.9261, 0.2477, 0.8274], ["Hf", 0.6985, 0.2735, 0.4695], ["O", 0.2737, 0.6005, 0.128], ["Hf", 0.1029, 0.667, 0.6935], ["O", 0.0702, 0.1762, 0.0879], ["O", 0.0253, 0.1331, 0.6256], ["O", 0.8233, 0.7521, 0.9861], ["Sn", 0.3794, 0.2935, 0.9469], ["O", 0.5027, 0.3168, 0.0831], ["O", 0.5346, 0.9705, 0.3411], ["Sn", 0.6223, 0.1865, 0.13], ["O", 0.6607, 0.1718, 0.9233], ["O", 0.5393, 0.7471, 0.0239], ["O", 0.4406, 0.5459, 0.7057], ["O", 0.9105, 0.9531, 0.7901], ["O", 0.5488, 0.1657, 0.5423], ["O", 0.9789, 0.5384, 0.6952], ["O", 0.3603, 0.8313, 0.2382], ["Hf", 0.7196, 0.9332, 0.3528], ["O", 0.2417, 0.5919, 0.5877], ["O", 0.3388, 0.3051, 0.5927], ["Hf", 0.9935, 0.8156, 0.415], ["O", 0.0734, 0.8067, 0.576], ["O", 0.1199, 0.9766, 0.8774], ["O", 0.1204, 0.0294, 0.449], ["Sn", 0.5065, 0.8928, 0.1574], ["O", 0.7884, 0.7313, 0.714], ["O", 0.1233, 0.3449, 0.6414], ["Sn", 0.8343, 0.5795, 0.4012], ["O", 0.6451, 0.8991, 0.533]]}, "structure_after_r2scan": {"lattice_angstrom": [[11.435, 0.06, 0.26], [0.06, 10.768, 0.06], [0.26, 0.06, 10.941]], "sites_fractional": [["Hf", 0.4134, 0.483, 0.1494], ["O", 0.4244, 0.505, 0.964], ["Hf", 0.3121, 0.9419, 0.8063], ["O", 0.4911, 0.6728, 0.4635], ["Sn", 0.2799, 0.4401, 0.7097], ["O", 0.9837, 0.4894, 0.9481], ["O", 0.1465, 0.8205, 0.3108], ["Hf", 0.5643, 0.5322, 0.3847], ["O", 0.2346, 0.0839, 0.2112], ["O", 0.3513, 0.0993, 0.4468], ["O", 0.3489, 0.8679, 0.5074], ["Hf", 0.7763, 0.8967, 0.6638], ["O", 0.5429, 0.3951, 0.5118], ["O", 0.2091, 0.8229, 0.7242], ["O", 0.5066, 0.0514, 0.0952], ["Hf", 0.181, 0.0513, 0.0313], ["Sn", 0.9448, 0.3539, 0.682], ["Hf", 0.8499, 0.6041, 0.8358], ["Hf", 0.4823, 0.6556, 0.8799], ["Hf", 0.1518, 0.5088, 0.9993], ["O", 0.0772, 0.9145, 0.1049], ["O", 0.4127, 0.4448, 0.3324], ["O", 0.321, 0.1128, 0.9248], ["O", 0.272, 0.3536, 0.1061], ["O", 0.0885, 0.691, 0.0329], ["O", 0.6835, 0.2873, 0.6533], ["O", 0.457, 0.0187, 0.7065], ["O", 0.5792, 0.2474, 0.3146], ["O", 0.917, 0.9711, 0.313], ["Hf", 0.629, 0.4717, 0.6831], ["O", 0.5659, 0.5679, 0.1973], ["Sn", 0.3783, 0.7048, 0.5993], ["Sn", 0.4858, 0.9848, 0.5166], ["Hf", 0.0681, 0.9607, 0.6845], ["O", 0.8808, 0.3015, 0.5182], ["O", 0.8325, 0.5938, 0.209], ["O", 0.9978, 0.7332, 0.8195], ["Hf", 0.91, 0.1054, 0.1718], ["Hf", 0.1943, 0.1926, 0.5603], ["O", 0.8272, 0.2708, 0.1369], ["Hf", 0.7052, 0.6675, 0.0966], ["O", 0.2908, 0.8742, 0.9894], ["O", 0.6985, 0.0449, 0.7566], ["Hf", 0.422, 0.2799, 0.4267], ["O", 0.0006, 0.2033, 0.307], ["O", 0.9079, 0.946, 0.5476], ["O", 0.6328, 0.6005, 0.8223], ["O", 0.7679, 0.1098, 0.4348], ["Sn", 0.5664, 0.1623, 0.7211], ["Hf", 0.2094, 0.7757, 0.132], ["O", 0.2299, 0.2842, 0.385], ["O", 0.671, 0.8123, 0.2154], ["O", 0.2014, 0.5787, 0.8234], ["O", 0.8913, 0.0163, 0.0131], ["O", 0.4939, 0.3038, 0.807], ["Sn", 0.1492, 0.2735, 0.2256], ["O", 0.6949, 0.5657, 0.5348], ["O", 0.7904, 0.4519, 0.7478], ["O", 0.2256, 0.0596, 0.6831], ["Hf", 0.8886, 0.4402, 0.1032], ["Hf", 0.9804, 0.8479, 0.9615], ["O", 0.4255, 0.7863, 0.7583], ["O", 0.8128, 0.7717, 0.402], ["O", 0.7355, 0.058, 0.2044], ["O", 0.0584, 0.4286, 0.1621], ["O", 0.7628, 0.5183, 0.9999], ["O", 0.9918, 0.6249, 0.4214], ["O", 0.2463, 0.3619, 0.876], ["Hf", 0.9424, 0.1192, 0.4619], ["O", 0.7339, 0.4332, 0.3531], ["Hf", 0.8187, 0.1128, 0.8772], ["Hf", 0.2597, 0.9633, 0.3534], ["O", 0.9172, 0.2479, 0.8268], ["Hf", 0.6984, 0.2768, 0.464], ["O", 0.2733, 0.5996, 0.1273], ["Hf", 0.1044, 0.6623, 0.6895], ["O", 0.0668, 0.1834, 0.0792], ["O", 0.0214, 0.1458, 0.6232], ["O", 0.8252, 0.7531, 0.9826], ["Sn", 0.384, 0.2847, 0.9544], ["O", 0.4933, 0.3126, 0.0921], ["O", 0.544, 0.9628, 0.3402], ["Sn", 0.6203, 0.1838, 0.1378], ["O", 0.6807, 0.1826, 0.9636], ["O", 0.5444, 0.7532, 0.0241], ["O", 0.4403, 0.5451, 0.7078], ["O", 0.9059, 0.9564, 0.7859], ["O", 0.5475, 0.1607, 0.5333], ["O", 0.9773, 0.5378, 0.6928], ["O", 0.3552, 0.8453, 0.2283], ["Hf", 0.7257, 0.9326, 0.353], ["O", 0.2472, 0.5864, 0.5834], ["O", 0.3398, 0.3004, 0.5984], ["Hf", 0.9932, 0.8144, 0.4131], ["O", 0.0679, 0.8029, 0.5721], ["O", 0.1109, 0.9767, 0.8732], ["O", 0.1202, 0.0314, 0.4567], ["Sn", 0.5151, 0.8873, 0.166], ["O", 0.7932, 0.7307, 0.7141], ["O", 0.1265, 0.349, 0.6499], ["Sn", 0.8302, 0.5817, 0.4014], ["O", 0.6485, 0.9098, 0.5381]]}, "run_times": ["r²SCAN and HSE06 on the channel's crystal in our DFT code (8 atoms): 8 s on 16 vCPUs (Intel Xeon).", "melt, quench and vibrations of the glass with PET-MAD, 6 runs (102 atoms): 1,607 to 2,035 s each on 4 vCPUs (AMD EPYC).", "r²SCAN relaxation of the glass in our DFT code, 6 runs (102 atoms): 215 to 489 s each on 16 vCPUs (AMD EPYC, Intel Xeon).", "levels of the glass in our DFT code, once with HSE06 and twice with dielectric-dependent PBE0, 6 runs (102 atoms): 404 to 1,233 s each on 16 vCPUs (AMD EPYC, Intel Xeon).", "melt and quench of the insulator on the channel with PET-MAD, 10 runs (279 atoms): 1,294 to 2,071 s each on 16 vCPUs (AMD EPYC).", "r²SCAN relaxation of the stack in our DFT code, 10 runs (375 atoms): 292 to 770 s each on 16 vCPUs (AMD EPYC, Intel Xeon)."]}